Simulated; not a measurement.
{"property": "core-level binding energies and their shifts (XPS)", "surface": "bare Co(0001)", "species": "SiHCl3 (trichlorosilane), after a reaction on the surface. It is split into Cl2Si (bonded to the surface's Co), H (bonded to the surface's Co) and Cl (bonded to the surface's Co). Within the adsorbate 1 Si–H and 1 Si–Cl bonds opened.", "structure_from": "r²SCAN+rVV10 in our DFT code relaxed it, after a search with a learned potential. That search was for the whole adsorbate and met this product on the way, so other products may lie lower, and the barrier to it wasn't calculated. In that functional it lies at -2.53 eV from the clean slab and the free adsorbate.", "series": ["Core levels of the products of the adsorption of the chlorosilanes on bare Co(0001), changing the number of Cl", "Core levels of the products of the adsorption of SiHCl3 on the close-packed faces of bare metals, changing the metal", "Core levels of the products of the adsorption of SiHCl3 on the metals, nitrides and oxides that meet in selective deposition, changing the surface"], "slab": "The slab was cut from the bulk crystal, with 4 atomic layers. The lowest 2 are held at the bulk's places. Here its cell has 64 Co, Si, H and 3 Cl in all, on 0.84 nm², which makes 1.19 of the added species per nm².", "definition": "A binding energy is the energy that takes one electron out of that atom's core shell, with the other electrons relaxed and the nuclei held, as in the main line of an X-ray photoelectron spectrum (XPS). It counts from the Fermi level. For a shift from a gas, the clean face's work function is added. A shift is this line less the other, so that a positive one is a higher binding energy. Its initial-state part is the change in the depth of the shell's Kohn–Sham level without a hole, and its final-state part is the rest, which is negative where the hole is better screened. Satellites, multiplets and vibrations are left out.", "method": "Plane-wave PAW DFT in VASP 6.6.1, in r²SCAN, RPBE and PBEsol, all on that one structure, with a cutoff of 450 eV, real-space projectors, Gaussian smearing of 0.15 eV, a shifted 3×3 mesh, and the Coulomb kernel cut off across the vacuum. The PAW files are Co, Si_GW, H and Cl_GW. Each energy is the difference of two self-consistent total energies, with and without the hole (ΔSCF). The hole is spherical and has no spin, and the rest of the core is frozen. The runs are spin-polarised, with a free moment. The electron goes to the Fermi level. Our own classical correction, for a charge and its mirror image with the calculated dipole, takes out the repulsion of the hole's periodic images. Charges are Bader's, from critic2, and count the hole's own. They're only a rough guide to a shift, since a hole makes its atom's basin swell, and the border between two atoms of one element moves easily. So a species' gain of Bader electrons overstates what the hole draws from the slab, most of all where its atom is bonded to the surface. A bond here is a distance within about 0.4 Å of the sum of two covalent radii. For H that is 0.3 Å, so a line's fragment may be named without an H that bridges to the surface.", "scale": "The calculation gives only differences, so each functional is made to match one measured line of each element, which no shift depends on: Si 2p3/2 at 107.1 eV in SiH4 gas (our estimate from the 107.3 eV that Ozaki et al., 2016 give for Si 2p, which we take for the doublet's centre); Cl 2p3/2 at 207.39 eV in HCl gas (as given by Beach, 1985); Co 2p3/2 at 778.06 eV from the Fermi level in CoTe₂ (as given by Shelke et al., 2025).", "known_errors": "Our lab check was on faces of metals, clean and with atoms or small molecules. r²SCAN missed 19 measured shifts of the substrate's own top atoms by 0.07 eV on average, or 20% of their mean size (RPBE by 0.06 eV and PBEsol by 0.06 eV), and by 0.1 at most, and had the right sign in 15 of the 15 of 0.2 eV or more. It missed 34 binding energies by 0.20 eV on average, or 0.05% (RPBE by 0.26 eV and PBEsol by 0.27 eV), and by 0.7 at most. In a change of those from one species or surface to another it missed by 0.29 eV, or 23% of the changes' mean size. That met our own marks. It had no case like this one, with such a species on this sort of substrate, so these values' errors may be larger. The scale of Co is set in a metallic crystal, and carries over to other materials less well. On such scales r²SCAN's binding energies of gases were off from measurements by -0.1 to +0.1 eV for Sn, -1.2 to -0.3 eV for Ti, -1.1 to -0.3 eV for Cr, +0.3 to +0.4 eV for Fe and +0.2 to +0.9 eV for Co (at most 0.3%), and no other element was tested. A distance between such a line and another element's has that error too, and shifts between like compounds should be surer. On the molecules by which we chose the PAW files, r²SCAN's shifts differed on average from those of all-electron PySCF, whose whole core relaxes, by 0.18 eV for Si (7%; 6 molecules; 0.11 eV in the final-state part alone), 0.09 eV for Cl (3%; 7 molecules; 0.03 eV in the final-state part alone) and 0.04 eV for Co (5%; 2 molecules; 0.17 eV in the final-state part alone). In tests on Al, Cu or Ru, a line moved by 0.02 eV on average and 0.07 at most with the holes twice as far apart, at the same coverage (6 holes, in PBEsol); by 0.01 eV on average and 0.02 at most with a finer k-mesh (6 holes, in PBEsol); by 0.04 eV on average and 0.14 at most with a cutoff of 600 eV and exact projectors (6 holes, in r²SCAN). At the top of a tall species the holes' distance moved one by 0.11 eV. No thicker slab of a metal was tested. No shift of a surface species from a free molecule was checked against measurements, and such a one also has the error of the face's vacuum level. The lines are for this coverage, and include the field of the species in the other cells. In three PBEsol tests outside metals, a quarter of the coverage moved a line by 0.14 to 0.37 eV, or 14 to 27% of the species' change to the vacuum level. A line also depends on its structure: bonds 0.02 Å shorter moved one molecule's Hf 4f by 0.22 eV.", "not_calculated": "The lines of 1 further sort of atom in or beside the species.", "substrate": {"about": "Its own lines are of a hole in a supercell of 36 atoms of the bulk crystal, at the slab's calculated lattice. The scales' crystals have lattices of their own, so even a pure metal's line can differ a little from the one that sets its scale.", "binding_energy_eV": {"Co 2p3/2": {"r²SCAN": 778.42, "RPBE": 778.29, "PBEsol": 778.35}}, "clean_face's_work_function_eV": {"r²SCAN": 5.01, "RPBE": 4.78, "PBEsol": 5.1}, "work_function_with_the_species_in_r²SCAN_eV": 5.1}, "lines": [{"line": "Si 2p3/2", "atom": "Si1", "which_is": "Si in Cl2Si, bonded to 2 Cl, and to 3 Co of the surface", "atoms_like_it_with_itself": 1, "bond_lengths_ang": {"Cl": [2.05, 2.17], "surface Co": [2.19, 2.28, 2.52]}, "height_over_the_clean_face's_outermost_heavy_atom_ang": 1.8, "binding_energy_eV": {"r²SCAN": 100.36, "RPBE": 100.36, "PBEsol": 100.44}, "shifts": [{"from": "free SiHCl3's Si bonded to H and 3 Cl", "eV": {"r²SCAN": -4.17, "RPBE": -4.18, "PBEsol": -3.84}, "initial-state_part_in_r²SCAN_eV": -0.61, "final-state_part_in_r²SCAN_eV": -3.56}], "in_r²SCAN": {"bader_charge_without_and_with_the_hole_e": [1.48, 0.66], "species'_gain_of_bader_electrons_with_the_hole": 1.4, "correction_for_the_hole's_images_already_included_eV": 0.0}}, {"line": "Cl 2p3/2", "atom": "Cl2", "which_is": "Cl, bonded to 3 Co of the surface", "atoms_like_it_with_itself": 1, "bond_lengths_ang": {"surface Co": [2.28, 2.33, 2.4]}, "height_over_the_clean_face's_outermost_heavy_atom_ang": 1.9, "binding_energy_eV": {"r²SCAN": 198.61, "RPBE": 198.65, "PBEsol": 198.67}, "shifts": [{"from": "free SiHCl3's Cl bonded to Si", "eV": {"r²SCAN": -2.97, "RPBE": -3.08, "PBEsol": -2.81}, "initial-state_part_in_r²SCAN_eV": 0.36, "final-state_part_in_r²SCAN_eV": -3.33}], "in_r²SCAN": {"bader_charge_without_and_with_the_hole_e": [-0.54, -0.04], "species'_gain_of_bader_electrons_with_the_hole": 0.58, "correction_for_the_hole's_images_already_included_eV": -0.01}}, {"line": "Cl 2p3/2", "atom": "Cl3", "which_is": "Cl in Cl2Si, bonded to Si, and to Co of the surface", "atoms_like_it_with_itself": 1, "bond_lengths_ang": {"Si": [2.17], "surface Co": [2.54]}, "height_over_the_clean_face's_outermost_heavy_atom_ang": 2.6, "binding_energy_eV": {"r²SCAN": 198.82, "RPBE": 198.82, "PBEsol": 198.8}, "shifts": [{"from": "free SiHCl3's Cl bonded to Si", "eV": {"r²SCAN": -2.77, "RPBE": -2.91, "PBEsol": -2.68}, "initial-state_part_in_r²SCAN_eV": 0.26, "final-state_part_in_r²SCAN_eV": -3.03}], "in_r²SCAN": {"bader_charge_without_and_with_the_hole_e": [-0.71, -0.09], "species'_gain_of_bader_electrons_with_the_hole": 0.72, "correction_for_the_hole's_images_already_included_eV": -0.03}}, {"line": "Cl 2p3/2", "atom": "Cl4", "which_is": "Cl in Cl2Si, bonded to Si", "atoms_like_it_with_itself": 1, "bond_lengths_ang": {"Si": [2.05]}, "height_over_the_clean_face's_outermost_heavy_atom_ang": 3.7, "binding_energy_eV": {"r²SCAN": 198.93, "RPBE": 198.92, "PBEsol": 198.91}, "shifts": [{"from": "free SiHCl3's Cl bonded to Si", "eV": {"r²SCAN": -2.65, "RPBE": -2.8, "PBEsol": -2.58}, "initial-state_part_in_r²SCAN_eV": -0.09, "final-state_part_in_r²SCAN_eV": -2.56}], "in_r²SCAN": {"bader_charge_without_and_with_the_hole_e": [-0.73, -0.07], "species'_gain_of_bader_electrons_with_the_hole": 0.84, "correction_for_the_hole's_images_already_included_eV": -0.1}}, {"line": "Co 2p3/2", "atom": "Co5", "which_is": "surface Co bonded to H and 9 Co, and to Si of the species", "atoms_like_it_with_itself": 1, "bond_lengths_ang": {"H": [1.65], "Co": "2.45 to 2.51", "species Si": [2.28]}, "height_over_the_clean_face's_outermost_heavy_atom_ang": 0.1, "doubt": "The atom has a moment, so its measured line is split by the hole's spin, and this is only about the mean of those parts.", "binding_energy_eV": {"r²SCAN": 778.35, "RPBE": 778.24, "PBEsol": 778.27}, "shifts": [{"from": "the substrate's own line", "eV": {"r²SCAN": -0.06, "RPBE": -0.05, "PBEsol": -0.08}, "initial-state_part_in_r²SCAN_eV": -0.16, "final-state_part_in_r²SCAN_eV": 0.1}], "in_r²SCAN": {"bader_charge_without_and_with_the_hole_e": [-0.08, -0.14], "moment_without_and_with_the_hole_muB": [1.43, 0.26], "correction_for_the_hole's_images_already_included_eV": 0.0}}, {"line": "Co 2p3/2", "atom": "Co6", "which_is": "surface Co bonded to H and 9 Co", "atoms_like_it_with_itself": 2, "bond_lengths_ang": {"H": [1.82], "Co": "2.40 to 2.51"}, "height_over_the_clean_face's_outermost_heavy_atom_ang": 0.0, "doubt": "The atom has a moment, so its measured line is split by the hole's spin, and this is only about the mean of those parts.", "binding_energy_eV": {"r²SCAN": 778.33, "RPBE": 778.14, "PBEsol": 778.18}, "shifts": [{"from": "the substrate's own line", "eV": {"r²SCAN": -0.09, "RPBE": -0.15, "PBEsol": -0.17}, "initial-state_part_in_r²SCAN_eV": -0.08, "final-state_part_in_r²SCAN_eV": -0.01}], "in_r²SCAN": {"bader_charge_without_and_with_the_hole_e": [0.09, -0.03], "moment_without_and_with_the_hole_muB": [1.85, 0.5], "correction_for_the_hole's_images_already_included_eV": 0.0}}, {"line": "Co 2p3/2", "atom": "Co7", "which_is": "surface Co bonded to 9 Co, and to Si and Cl of the species", "atoms_like_it_with_itself": 1, "bond_lengths_ang": {"Co": "2.41 to 2.53", "species Si": [2.52], "species Cl": [2.54]}, "height_over_the_clean_face's_outermost_heavy_atom_ang": 0.1, "doubt": "The atom has a moment, so its measured line is split by the hole's spin, and this is only about the mean of those parts.", "binding_energy_eV": {"r²SCAN": 778.3, "RPBE": 778.13, "PBEsol": 778.18}, "shifts": [{"from": "the substrate's own line", "eV": {"r²SCAN": -0.12, "RPBE": -0.17, "PBEsol": -0.17}, "initial-state_part_in_r²SCAN_eV": -0.15, "final-state_part_in_r²SCAN_eV": 0.03}], "in_r²SCAN": {"bader_charge_without_and_with_the_hole_e": [0.1, -0.01], "moment_without_and_with_the_hole_muB": [1.81, 0.5], "correction_for_the_hole's_images_already_included_eV": 0.0}}, {"line": "Co 2p3/2", "atom": "Co8", "which_is": "surface Co bonded to 9 Co, and to Cl of the species", "atoms_like_it_with_itself": 3, "bond_lengths_ang": {"Co": "2.42 to 2.55", "species Cl": [2.33]}, "height_over_the_clean_face's_outermost_heavy_atom_ang": 0.1, "doubt": "The atom has a moment, so its measured line is split by the hole's spin, and this is only about the mean of those parts.", "binding_energy_eV": {"r²SCAN": 778.3, "RPBE": 778.08, "PBEsol": 778.13}, "shifts": [{"from": "the substrate's own line", "eV": {"r²SCAN": -0.12, "RPBE": -0.21, "PBEsol": -0.22}, "initial-state_part_in_r²SCAN_eV": -0.12, "final-state_part_in_r²SCAN_eV": 0.0}], "in_r²SCAN": {"bader_charge_without_and_with_the_hole_e": [0.15, 0.02], "moment_without_and_with_the_hole_muB": [1.89, 0.53], "correction_for_the_hole's_images_already_included_eV": 0.0}}], "agreement_of_the_functionals": {"shifts_whose_sign_they_agree_on": 6, "shifts_whose_sign_they_disagree_on": 0, "other_shifts_within_0.1_eV_of_zero_in_one_or_more": 2, "their_mean_span": "0.17 eV, or 10% of the shifts' mean size"}, "clean_face's_top_atoms'_binding_energies_in_r²SCAN_eV": ["Co bonded to 9 Co, 0.0 Å deep: 778.28", "Co bonded to 12 Co, 1.9 Å deep: 778.47"], "structure": {"about": "In Å, with z along the outward normal. The atoms with lines are numbered, and the rest of the species and the slab's nearest atoms follow.", "cell_ang": [[9.853, 0.0, 0.0], [-4.927, 8.533, 0.0], [0.0, 0.0, 20.0]], "atoms": ["Si1 0.00 0.00 0.00", "Cl2 1.54 3.43 0.03", "Cl3 0.10 -2.04 0.73", "Cl4 -0.14 0.97 1.80", "Co5 1.44 0.38 -1.72", "Co6 2.70 -1.71 -1.84", "Co7 0.19 -1.76 -1.79", "Co8 2.71 2.54 -1.78", "H 2.67 -0.22 -0.80", "Co -1.06 0.44 -1.86", "Co 1.44 4.75 -1.82", "Co 2.67 -3.13 -3.79", "Co 3.89 -1.00 -3.79", "Co 0.18 2.54 -1.73", "Co 1.42 -0.99 -3.75", "Co 0.20 -3.13 -3.78", "Co 2.65 1.14 -3.75", "Co -1.01 -3.86 -1.90", "Co 3.88 3.26 -3.79", "Co 5.14 2.54 -1.88", "Co 3.89 -3.84 -1.88", "Co 3.91 0.42 -1.84", "Co 5.14 -1.71 -1.89", "Co 1.43 3.27 -3.74", "Co -1.01 -1.00 -3.79", "Co -2.27 -1.69 -1.88", "Co 1.46 -3.86 -1.88", "Co 0.23 1.14 -3.75", "Co 5.13 -3.14 -3.79", "Co 5.12 1.13 -3.79", "Co -2.27 -3.13 -3.79"]}, "run_times": ["the ground state of a slab in VASP, in PBEsol and then RPBE and then r²SCAN (69 atoms): 11,435 s on 16 vCPUs (AMD EPYC).", "a core hole of a slab in VASP, in PBEsol and then RPBE and then r²SCAN, 8 runs (69 atoms): 3,866 to 8,271 s each on 16 vCPUs (AMD EPYC)."]}